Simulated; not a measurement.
{"subject": "Segregation of W in place of Al to the coincidence interface of NiAl(110) with Ru(0001)", "series": ["Guests in place of Al at the coincidence interface of NiAl(110) with Ru(0001), in which the guest changes", "W in place of Al at the interfaces of NiAl (CsCl type), in which the other material or the faces that meet changes"], "method": "Plane-wave PAW r²SCAN, at a cutoff of 480 eV, with no spin–orbit coupling, zero-point energy or entropy. The periodic cell has 172 sites and one guest for every 0.93 nm² of the interface, 8.1 Å from its images. Its size is fixed, and its second interface, whose atoms are held, is 14.3 Å away across the NiAl. The learned potential PET-MAD proposed forms at the interface from 61 starts. r²SCAN relaxed 8 of those forms, mostly the likeliest to be lowest. The perfect crystal, in a cell of 128 sites, was searched likewise. Throughout, the perfect crystal included, the guest replaces one Al atom. It may prefer another sort of site, which isn't compared here. A guest beside a vacancy wasn't tried, and a large one may lie lower there. Nor was it tried on the sites of the Ru or inside that, where it may lie lower. Relaxations ran to 0.015 eV/Å, looser than the program's default, on 4 k-points with a Gaussian smearing of 0.25 eV. Each energy is a single point on 25 k-points, at a smearing of 0.15 eV, with a search for lower electronic states, extrapolated to no smearing. In those the program solves a few k-points and interpolates to the rest, which isn't its default, and the search's trials take a coarser mesh. The other cells' meshes are about as dense. The other methods are such single points on r²SCAN's lowest structures, scaled to their own volume of NiAl: PBEsol (360 eV, lengths × 0.9993) and RPBE (360 eV, lengths × 1.0186). Neighbours are an element's atoms up to 1.25 times as far as its nearest. A segregation energy is a form's energy less that of the guest's lowest form in the perfect crystal, so a negative one means that the interface binds it. Whether the guest would dissolve or precipitate isn't tested.", "known_errors": "In our tests on 6 cases at interfaces, twice the area moved the lowest segregation energy by 0.04 eV on average (8% of the mean size, and at most 0.11 eV), and the change in the work of separation by 0.07 eV on average (8% of the mean size, and at most 0.18 eV). Harder searches on other potentials found a form over 0.05 eV lower, in the bulk or at the interface, in none of 20 random cases, and on the faces in 4 of 20. None of those tests had a compound wire or SiO2. ", "lab_check": "Too few measurements could be compared to pass or fail our segregation energies at interfaces. Against the only one, a loosely measured enthalpy at Al's interface with Al₂O₃, r²SCAN bound the guest too weakly, by 57% of the measured size.", "clean_interface": {"method": "r²SCAN", "surface_cells_of_wire_and_partner": [8, 15], "angle_between_their_shortest_lattice_vectors_deg": 30.0, "wire_strain_percent": 0, "partner_principal_strains_percent": [-0.2, -2.2], "wire_thickness_A": 14.3, "partner_thickness_A": 8.7, "wire_atoms_in_a_full_layer": 16, "wire_atoms_added_at_the_interface": 0, "wires_outer_layers": [{"atoms": 16, "spacing_from_the_partners_first_layer_A": 2.24}], "pairs_across_the_interface": {"Al-Ru": {"shortest_A": 2.43, "within_3.2_A": {"pairs_per_nm2": 25.9, "mean_A": 2.75}}, "Ni-Ru": {"shortest_A": 2.44, "within_3.24_A": {"pairs_per_nm2": 24.8, "mean_A": 2.77}}}, "work_of_separation_J_m2": 3.7, "work_of_parting_one_layer_within_the_wire_J_m2": 3.58, "found_by": "learned potentials' searches over translations and the number of the wire's formula units, with the lowest forms relaxed in r²SCAN. The orientation and termination were chosen, and the interface was kept sharp."}, "in_the_perfect_crystal": [{"form": "in place of Al", "r²SCAN": {"site_without_the_guest": {"neighbours": "8 Ni at a mean 2.48 Å and 6 Al at a mean 2.86 Å", "Voronoi_volume_A3": 11.7}, "guest_to_neighbours_A": {"Ni": [2.48, 2.48, 2.48, 2.48, 2.49, 2.49, 2.49, 2.49], "Al": [2.89, 2.89, 2.89, 2.89, 2.89, 2.89]}, "guest_Voronoi_volume_A3": 11.9, "largest_move_of_the_host_A": 0.02, "guest_Bader_charge_e": 0.4}}], "at_the_interface": [{"form": "in place of Al, 1.1 Å from the plane (the roomiest site)", "such_places_per_nm2": 2.16, "r²SCAN": {"site_without_the_guest": {"neighbours": "6 Ni at a mean 2.49 Å, 3 Ru at a mean 2.74 Å and 4 Al at a mean 2.90 Å", "Voronoi_volume_A3": 12.6}, "guest_to_neighbours_A": {"Ru": [2.38, 2.61, 2.86], "Ni": [2.46, 2.49, 2.58, 2.59, 2.6, 2.61], "Al": [2.81, 2.89, 2.99, 3.21]}, "guest_Voronoi_volume_A3": 12.8, "largest_move_of_the_host_A": 0.11, "guest_Bader_charge_e": 0.62, "segregation_energy_eV": -0.7}}, {"form": "in place of Al, 1.1 Å from the plane", "such_places_per_nm2": 2.16, "r²SCAN": {"site_without_the_guest": {"neighbours": "3 Ru at a mean 2.75 Å, 6 Ni at a mean 2.50 Å and 4 Al at a mean 2.91 Å", "Voronoi_volume_A3": 12.6}, "guest_to_neighbours_A": {"Ru": [2.37, 2.61], "Ni": [2.48, 2.48, 2.55, 2.56, 2.58, 2.6], "Al": [2.79, 2.93, 2.95, 3.17]}, "guest_Voronoi_volume_A3": 12.8, "largest_move_of_the_host_A": 0.11, "guest_Bader_charge_e": 0.61, "segregation_energy_eV": -0.69}}, {"form": "in place of Al, 1.1 Å from the plane", "such_places_per_nm2": 2.16, "r²SCAN": {"site_without_the_guest": {"neighbours": "6 Ni at a mean 2.49 Å, 3 Ru at a mean 2.75 Å and 4 Al at a mean 2.88 Å", "Voronoi_volume_A3": 12.5}, "guest_to_neighbours_A": {"Ru": [2.43, 2.53, 2.94], "Ni": [2.49, 2.49, 2.53, 2.55, 2.6, 2.61], "Al": [2.86, 2.89, 2.91, 3.1]}, "guest_Voronoi_volume_A3": 12.8, "largest_move_of_the_host_A": 0.17, "guest_Bader_charge_e": 0.65, "segregation_energy_eV": -0.67}}, {"form": "in place of Al, 1.1 Å from the plane", "such_places_per_nm2": 2.16, "r²SCAN": {"site_without_the_guest": {"neighbours": "6 Ni at a mean 2.50 Å, 3 Ru at a mean 2.74 Å and 4 Al at a mean 2.88 Å", "Voronoi_volume_A3": 12.6}, "guest_to_neighbours_A": {"Ru": [2.41, 2.58, 2.98], "Ni": [2.5, 2.51, 2.53, 2.54, 2.58, 2.59], "Al": [2.83, 2.88, 2.95, 3.07]}, "guest_Voronoi_volume_A3": 12.8, "largest_move_of_the_host_A": 0.13, "guest_Bader_charge_e": 0.63, "segregation_energy_eV": -0.67}}, {"form": "in place of Al, 3.1 Å from the plane", "such_places_per_nm2": 1.08, "r²SCAN": {"site_without_the_guest": {"neighbours": "8 Ni at a mean 2.47 Å and 6 Al at a mean 2.87 Å", "Voronoi_volume_A3": 11.7}, "guest_to_neighbours_A": {"Ni": [2.44, 2.46, 2.48, 2.48, 2.49, 2.49, 2.51, 2.51], "Al": [2.85, 2.85, 2.87, 2.91, 2.91, 2.95]}, "guest_Voronoi_volume_A3": 11.8, "largest_move_of_the_host_A": 0.05, "guest_Bader_charge_e": 0.39, "segregation_energy_eV": -0.19}}, {"form": "in place of Al, 3.1 Å from the plane", "such_places_per_nm2": 1.08, "r²SCAN": {"site_without_the_guest": {"neighbours": "8 Ni at a mean 2.49 Å and 6 Al at a mean 2.86 Å", "Voronoi_volume_A3": 11.8}, "guest_to_neighbours_A": {"Ni": [2.46, 2.48, 2.48, 2.48, 2.49, 2.49, 2.51, 2.52], "Al": [2.83, 2.83, 2.87, 2.91, 2.92, 2.95]}, "guest_Voronoi_volume_A3": 11.9, "largest_move_of_the_host_A": 0.05, "guest_Bader_charge_e": 0.35, "segregation_energy_eV": -0.14}}, {"form": "in place of Al, 3.2 Å from the plane (the tightest site)", "such_places_per_nm2": 1.08, "r²SCAN": {"site_without_the_guest": {"neighbours": "8 Ni at a mean 2.46 Å and 6 Al at a mean 2.92 Å", "Voronoi_volume_A3": 11.5}, "guest_to_neighbours_A": {"Ni": [2.37, 2.39, 2.49, 2.49, 2.49, 2.5, 2.5, 2.5], "Al": [2.87, 2.87, 2.88, 2.88, 3.04, 3.05]}, "guest_Voronoi_volume_A3": 11.7, "largest_move_of_the_host_A": 0.06, "guest_Bader_charge_e": 0.44, "segregation_energy_eV": -0.14}}], "lowest_form": {"segregation_energy_eV": {"r²SCAN": -0.7, "PBEsol": -0.68, "RPBE": -0.64}, "agreement": "The methods agree on the sign. In r²SCAN, PBEsol and RPBE the interface binds the guest. They span 0.06 eV, or 9% of the largest."}, "cohesion": {"method": "The cell is parted between its two materials by 13 Å of vacuum, with a dipole correction, and relaxed. The change in the work of separation is the guest's energy on the faces less that in its lowest form at the interface (Rice and Wang's measure), so a positive one strengthens it and a negative one embrittles it. This is ideal brittle parting, with no plasticity, and it matters only as far as the guest gathers there. r²SCAN relaxed 4 of the potential's forms on the faces. The two materials stay joined at the cell's second interface.", "lab_check": "This sort missed its lab check, of the sign of a guest's effect on adhesion. With the guest in the lowest form that counted on either face, r²SCAN (in some cases r²SCAN+rVV10) had the right sign in 12 of 13 cases where it lowers a measured adhesion, and in 6 of 11 where it raises one (3 of 11 before we found values on oxides' faces unsound, and stopped counting them). With the guest kept on the wire's face those were 9 of 13 and 9 of 11. Most of the measurements are loose, and a bare face can be far more reactive than a real one.", "doubts": ["Some of these results are doubtful; see the notes after them."], "with_the_guest_on_the_face_of_the_wire": {"form": "in place of Al, 2.0 Å beneath the outermost plane of the face of NiAl", "r²SCAN": {"site_without_the_guest": {"neighbours": "8 Ni at a mean 2.46 Å and 6 Al at a mean 2.89 Å", "Voronoi_volume_A3": 11.5}, "guest_to_neighbours_A": {"Ni": [2.39, 2.39, 2.49, 2.49, 2.49, 2.49, 2.52, 2.52], "Al": [2.88, 2.88, 2.91, 2.91, 2.93, 2.93]}, "guest_Voronoi_volume_A3": 11.8, "largest_move_of_the_host_A": 0.08, "guest_Bader_charge_e": 0.46, "change_in_work_function_eV": 0.0, "segregation_energy_eV": -0.33}, "change_in_work_of_separation_eV_per_guest": {"r²SCAN": 0.37, "PBEsol": 0.37, "RPBE": 0.36}, "at_this_coverage": {"r²SCAN": {"J_m2": 0.06, "percent_of_the_clean_work": 1.7}}, "agreement": "The methods agree on the sign. In r²SCAN, PBEsol and RPBE it raises the work of separation of the interface. They span 0.01 eV, or 3% of the largest."}, "with_the_guest_on_the_face_of_the_other_material": {"form": "1.8 Å beyond the outermost plane of the face of Ru, with one Al site left empty on the other face", "r²SCAN": {"site_without_the_guest": {"neighbours": "6 Ni at a mean 2.51 Å and 4 Al at a mean 2.89 Å"}, "guest_to_neighbours_A": {"Ru": [2.32, 2.33, 2.33]}, "largest_move_of_the_host_A": 0.16, "guest_Bader_charge_e": 0.51, "change_in_work_function_eV": -0.7, "segregation_energy_eV": 1.85}, "change_in_work_of_separation_eV_per_guest": {"r²SCAN": 2.54, "PBEsol": 2.65, "RPBE": 2.14}, "at_this_coverage": {"r²SCAN": {"J_m2": 0.44, "percent_of_the_clean_work": 11.9}}, "agreement": "The methods agree on the sign. In r²SCAN, PBEsol and RPBE it raises the work of this parting, which isn't the easiest. They span 0.51 eV, or 19% of the largest."}, "notes_on_the_results": {"doubts": ["The clean NiAl parts more easily within itself, so this isn't where the joint would break, and its own atoms may also gain by staying on the other face."]}}, "structure": {"about": "The lowest form at the interface, relaxed in r²SCAN, in Å, from the guest outwards. The interface is normal to z.", "cell": [[0.0, 8.099, 0.0], [-11.454, -4.05, 0.0], [-1.27, 0.0, 22.998]], "atoms": "W 0.00 0.00 0.00; Ru -0.40 -1.10 2.07; Ni 1.66 1.80 -0.18; Ni -1.76 1.75 -0.19; Ni 1.39 -0.24 -2.16; Ni -1.46 -0.25 -2.12; Ni -1.23 -2.29 -0.17; Ni 1.28 -2.25 -0.31; Ru -0.33 1.76 1.90; Al -0.04 1.77 -2.18; Ru 1.93 0.40 2.08; Al 2.87 -0.33 -0.13; Al -2.94 -0.48 -0.15; Al -0.05 -2.28 -2.26; Ru -2.62 0.43 2.09; Al 0.00 3.58 -0.16; Ru 2.00 -2.33 2.05; Al 2.84 1.76 -2.27; Ru -2.69 -2.34 1.98; Al -2.90 1.76 -2.29; Ru 1.92 3.06 2.10; Ru -0.38 -3.62 2.09; Al -0.03 -0.27 -4.22; Ru 0.39 0.38 4.20; Al 2.82 -2.28 -2.20; Al -2.88 -2.29 -2.18; Ru -2.64 3.01 2.09; Ni 1.40 3.77 -2.18; Ni -4.21 1.79 -0.27; Ni 4.27 1.81 -0.38; Ru -1.91 -0.97 4.17; Ni 1.39 1.76 -4.23; Ru 4.23 -0.98 2.07; Ni 4.27 -0.28 -2.21; Ru 0.43 -2.33 4.20; Ni -1.45 1.76 -4.25; Al 2.86 3.90 -0.12; Ni 4.27 -2.28 -0.20; Ni -4.33 -0.28 -2.18; Ru -1.87 1.72 4.22; Ru 4.22 1.71 2.07; Ni 1.40 -2.30 -4.25; Al -2.93 -4.10 -0.13; Ni -1.48 -4.31 -2.16; Ni -1.47 -2.30 -4.25; Ru 2.68 -0.97 4.18; Ni -4.54 -2.29 -0.16; Al 2.83 -0.27 -4.23; Al -2.88 -0.27 -4.22; Ru 0.39 3.08 4.20; Ru 2.68 1.73 4.17; Ru -4.90 -0.98 2.08; Al 5.64 -0.32 -0.14; Ru -4.99 1.72 2.06; Al -0.03 3.78 -4.22; Ru -1.90 -3.68 4.17; Ru -4.19 0.38 4.16; Ni 4.27 3.81 -2.20; Ni 4.27 1.76 -4.26; Ni -4.33 1.76 -4.26; Al 2.83 3.78 -4.24; Al 5.71 1.76 -2.26; Ru -4.20 -2.33 4.22; Ru -0.37 -0.99 6.32; Ni 1.40 -0.28 -6.26; Ni 4.27 -2.29 -4.22; Ni -1.45 -0.27 -6.26; Ni -4.31 -2.29 -4.24; Ni -4.32 -4.29 -2.18; Ru -4.91 -3.67 2.08; Ru 4.24 4.42 2.07; Al -0.02 1.75 -6.27; Ru 4.98 0.38 4.17; Ru -0.35 1.73 6.29; Ru 1.92 0.38 6.31; Ru 2.69 4.42 4.20; Al -0.03 -2.30 -6.26; Al -2.89 -4.32 -4.23; Al 5.67 3.88 -0.13; Ru -2.66 0.38 6.34; Ru 1.93 -2.32 6.33; Al 2.83 1.75 -6.26; Al 5.70 -0.27 -4.23; Al -2.89 1.75 -6.26; Ru 4.98 3.06 4.17; Ru -2.67 -2.32 6.26; Al 2.85 -2.30 -6.26; Al -2.89 -2.30 -6.26; Ru 1.92 3.07 6.33; Ru -0.38 -3.67 6.32; Ni 1.40 3.79 -6.26; Ru -2.66 3.07 6.33; Ni 4.27 -0.27 -6.26; Ni -4.31 -0.27 -6.26; Ru 4.22 -0.97 6.31; Ni -1.46 -4.32 -6.26; Ru -4.19 -5.03 4.17; Ru 4.19 1.72 6.33; Al 5.70 3.78 -4.23; Ru -4.94 -0.97 6.32; Ru -4.97 1.72 6.28; Al -0.03 -0.28 -8.29; Ru 0.35 0.37 8.42; Al 5.72 5.82 -2.20; Ni 4.27 3.77 -6.26; Ni -1.45 1.75 -8.28; Ni 1.40 1.75 -8.31; Al 5.71 1.75 -6.26; Ru -1.95 -1.00 8.40; Ru 4.96 5.77 4.20; Ni 1.41 -2.30 -8.27; Ni -1.47 -2.31 -8.28; Ru 0.39 -2.32 8.41; Ni -4.32 -4.33 -6.26; Al 2.84 -0.28 -8.28; Ru 4.22 4.42 6.31; Al -2.88 -0.28 -8.29; Ru -4.94 -3.68 6.32; Ru -1.85 1.72 8.46; Ru 2.69 -0.99 8.42; Ru 0.35 3.08 8.42; Ru 2.62 1.72 8.43; Al -0.03 3.77 -8.29; Ru -1.95 -3.65 8.40; Ru -4.20 0.45 8.41; Ni 4.27 1.75 -8.27; Ni -4.32 1.75 -8.28; Al 2.84 3.77 -8.28; Ni -4.30 -2.31 -8.27; Ni 4.29 -2.31 -8.30; Ru 4.99 0.44 8.41; Ru -4.20 -2.32 8.53; Al -2.88 -4.33 -8.30; Ru 2.69 4.44 8.42; Al 5.71 -0.28 -8.29; Ru 4.99 3.01 8.41; Al 5.70 5.80 -6.26; Ni 1.41 -0.27 -10.32; Ni -1.46 -0.30 -10.35; Al -0.05 1.73 -10.36; Al -0.03 -2.31 -10.26; Al -1.25 -0.16 10.62; Ru -4.20 -5.10 8.41; Al 1.58 -0.28 10.62; Al 5.72 3.77 -8.29; Al -2.88 1.74 -10.25; Ni 0.25 1.73 10.67; Al 2.86 1.73 -10.30; Al 2.85 -2.32 -10.28; Al -2.88 -2.32 -10.34; Ni 1.41 3.73 -10.32; Ni 0.12 -2.32 10.85; Ni -2.47 -2.32 10.64; Ni 4.29 -0.31 -10.32; Ni -4.30 -0.30 -10.35; Ni -2.94 1.73 10.69; Al -1.25 3.61 10.62; Ni 2.89 -2.32 10.67; Ni -1.45 -4.33 -10.35; Al 1.58 3.73 10.62; Ru 4.89 5.78 8.48; Ni 3.09 1.72 10.83; Al -4.15 -0.53 10.63; Al 4.40 -0.45 10.63; Ni 4.29 3.78 -10.32; Al 5.73 1.74 -10.24; Ni -4.31 -4.33 -10.35; Ni -5.39 1.73 10.69; Al -4.15 -4.12 10.63; Al 4.40 3.90 10.63; Ni -5.82 -2.32 10.66; Al 5.73 5.78 -10.34"}, "run_times": ["relaxations with the learned potential PET-MAD, which propose the guest's sites, 3 runs (128 to 172 atoms): 45 to 379 s each on 16 vCPUs (AMD EPYC, Intel Xeon).", "r²SCAN relaxation, 12 runs (128 to 172 atoms): 86 to 750 s each on 8 vCPUs (AMD EPYC, AMD EPYC 9755, Intel Xeon, Intel Xeon 6975P-C, Intel Xeon Platinum 8488C).", "r²SCAN single point, with a search for lower electronic states, in the DFT code, 3 runs (128 to 172 atoms): 30 to 83 s each on one H200.", "PBEsol stresses of the perfect crystal, for its lattice, in the DFT code (2 atoms): 5 s on 16 vCPUs (AMD EPYC).", "PBEsol single point, with a search for lower electronic states, in the DFT code, 5 runs (128 to 172 atoms): 26 to 38 s each on one H100.", "PBEsol single point, with a search for lower electronic states, in the DFT code, 2 runs (128 to 172 atoms): 56 to 765 s each on 16 vCPUs (AMD EPYC).", "RPBE stresses of the perfect crystal, for its lattice, in the DFT code (2 atoms): 7 s on 16 vCPUs (AMD EPYC).", "RPBE single point, with a search for lower electronic states, in the DFT code, 5 runs (128 to 172 atoms): 23 to 51 s each on one H100.", "RPBE single point, with a search for lower electronic states, in the DFT code, 2 runs (128 to 172 atoms): 88 to 796 s each on 16 vCPUs (AMD EPYC).", "r²SCAN single point, with a search for lower electronic states, in the DFT code (172 atoms): 1,524 s on 16 vCPUs (Intel Xeon).", "r²SCAN single point, with a search for lower electronic states, in the DFT code, 10 runs (172 atoms): 64 to 96 s each on one H100.", "PBEsol single point, with a search for lower electronic states, in the DFT code (172 atoms): 24 s on one H200.", "RPBE single point, with a search for lower electronic states, in the DFT code (172 atoms): 24 s on one H200.", "r²SCAN relaxation (172 atoms): 15 s on one H200.", "r²SCAN relaxation, 5 runs (172 atoms): 15 to 20 s each on one H100."]}